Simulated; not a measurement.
{"formula": "Mg2TiO4", "space_group": "Pbam", "property": "Bader charges", "method": {"name": "r²SCAN, with Bader's analysis of the density", "program": "our DFT code", "known_error": "In our tests on over 100 crystals, our DFT code's and VASP's mean charges of an element differed by 0.01 e in the median, and by about 0.3 e at most, in perchlorates, where our DFT code's match a calculation with all the electrons."}, "notes": ["Sites are numbered by element in the order of the structure's list, and are given only where an element's atoms differ by 0.05 e or more.", "A Bader charge is not an oxidation state: in a salt it's usually smaller, and in an alloy it also counts how the atoms share the space.", "Our own script averages the atoms' charges, and gives any maximum of the density on a bond between two like atoms of a non-metal or metalloid to those atoms.", "The remaining notes are on the crystal's structure and ground state.", "In a wide-gap oxide of Ti, V, Nb, Ta, Mo or W, the gap in r²SCAN is typically 0 to 15% below the measured edge of absorption, by our tests."], "caution": "The crystal's structure or ground state is in some doubt; see the notes after the results.", "values": {"mean_charges_e": {"Mg": 1.75, "Ti": 2.36, "O": -1.47}, "charges_of_unlike_sites_e": {"O1": -1.38, "O2": -1.55}, "mean_basin_volumes_Å3": {"Mg": 4.7, "Ti": 6.7, "O": 13.8}}, "structure": {"cell": {"a": 5.089, "b": 9.532, "c": 2.941}, "sites": [["Mg", "4g", 0.0209, 0.2903, 0], ["Ti", "2b", 0, 0, 0.5], ["O", "4g", 0.2095, 0.0786, 0], ["O", "4h", 0.206, 0.8245, 0.5]], "relaxed_in": "r²SCAN", "starting_structure": "a calculated one from the Alexandria database"}, "ground_state": {"method": "r²SCAN", "program": "our DFT code", "energy_above_hull_meV_per_atom": 67, "magnetic_order": "none"}, "notes_on_the_results": {"notes": ["The remaining notes are on the crystal's structure and ground state.", "Another structure of this formula, one from the Materials Project in space group P4_122, lies 62 meV per atom below the crystal."]}, "run_times": {"this_property": ["Our DFT code, r²SCAN single point with Bader charges (14 atoms, 270 k-points): 12 s on 4 vCPUs (AMD EPYC)."]}}